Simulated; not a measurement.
{"material": "amorphous Al₀.₇La₀.₃O₁.₅ on 4H-SiC", "family": "amorphous insulators on GaN and silicon carbide", "design": {"channel": "4H-SiC", "host": "Al", "guest": "La", "share": 0.3, "nitrogen": 0}, "what": "one periodic stack of amorphous Al₀.₇La₀.₃O₁.₅ and 4H-SiC(0001), with two interfaces", "formula": "Al28La12C120H24O72Si120", "method": "Quenched from the melt with the learned potential PET-MAD, and partly relaxed in r²SCAN with the channel's inner planes held. The barriers use this stack's line-up, HSE06 edges for the channel, and dielectric-dependent PBE0 edges for the vibrating glass. The channel is two mirrored halves, whose backs are capped with hydrogen and face each other across a gap.", "check_against_measurements": {"summary": "Barriers for holes were compared with 18 photoemission values from three groups, mostly of simple oxides on GaN. A change of insulator within one group's values was 0.63 eV off, against 1.03 eV for predicting no change, but among the metal oxides alone it was hardly better than predicting no change. Barriers for electrons failed the same check (1.6 eV off, no better than no change), and oxynitrides, the interface's own dipole and the other properties are unchecked.", "properties": {"barrier for holes": {"bar": "missed, with an error in a change of 0.63 eV, where 0.5 was allowed and predicting no change gives 1.03", "least_change_taken_as_resolved": "0.65 eV"}}, "failed": {"barrier for electrons": "an error in a change of 1.63 eV, against a bar of 0.50 and 1.60 for predicting no change"}}, "known_limit": "Against 12 measured cases on GaN and SiC, ten of this method's conduction edges were within about 0.8 eV, as often high as low. MgO's was about 3 eV too low, and that of an oxide of Al and Ti 1.5 eV too high. So a change in the barrier for electrons between insulators was no better than predicting none.", "caveats": ["By our own rule, a cell is partly crystallised if its cations' strongest Bragg peak is over half a perfect crystal's. Glassy ones have 0.15 to 0.4 of it, and some lie between.", "The hybrid's gaps of these glasses can miss those of real films by about 2 eV either way. Silica's is 9.9 eV against a measured 8.9 (Afanas'ev and Stesmans, 2000), and MgO's barriers on GaN are 2.3 eV for holes and 0.1 for electrons, against a measured 1.2 and 2.8 (Supardan and colleagues, 2019)."], "against_photoemission": "This very pair wasn't compared. In the check's Al₂O₃ on 4H-SiC, the insulator's conduction edge over the channel's valence edge is 0.82 eV below one group's measured value, and the barrier for holes is 0.71 eV above one group's measured value. This design may miss by another amount.", "quench_ps": 13.8, "partly_crystallised": false, "strongest_bragg_peak_of_the_cations": 0.21, "barriers_ev": {"electrons": 0.979, "holes": 2.369}, "r2scan_gap_at_one_k_point_ev": 2.014, "largest_force_left_ev_angstrom": 0.435, "structure_from_learned_potential": {"lattice_angstrom": [[9.228, 5.328, 0.0], [-9.228, 5.328, 0.0], [0.0, 0.0, 44.287]], "sites_fractional": [["Si", 0.9962, 0.493, 0.6192], ["Si", 0.167, 0.8368, 0.6204], ["Si", 0.9974, 0.9996, 0.6175], ["Si", 0.1645, 0.3331, 0.6195], ["Si", 0.3286, 0.6686, 0.6199], ["Si", 0.3296, 0.1701, 0.6202], ["Si", 0.4994, 0.5033, 0.6212], ["Si", 0.663, 0.8386, 0.6181], ["Si", 0.4959, 0.0018, 0.6173], ["Si", 0.6632, 0.3314, 0.6201], ["Si", 0.835, 0.6663, 0.6193], ["Si", 0.8345, 0.1691, 0.6181], ["C", 0.1613, 0.6661, 0.6057], ["C", 0.3307, 0.0035, 0.6052], ["C", 0.1649, 0.1681, 0.6046], ["C", 0.3316, 0.5011, 0.6061], ["C", 0.4953, 0.8337, 0.6043], ["C", 0.4979, 0.3354, 0.606], ["C", 0.6667, 0.6701, 0.6063], ["C", 0.8314, 0.0014, 0.6041], ["C", 0.6664, 0.1671, 0.6045], ["C", 0.8313, 0.4976, 0.6054], ["C", 1.0, 0.8337, 0.6049], ["C", 0.0, 0.3321, 0.6043], ["Si", 0.1654, 0.6666, 0.5625], ["Si", 0.3325, 0.0007, 0.5621], ["Si", 0.1669, 0.1673, 0.5619], ["Si", 0.333, 0.4999, 0.5627], ["Si", 0.499, 0.833, 0.5617], ["Si", 0.4994, 0.3338, 0.5627], ["Si", 0.6665, 0.667, 0.5626], ["Si", 0.8329, 0.0002, 0.5615], ["Si", 0.6668, 0.167, 0.5618], ["Si", 0.833, 0.4995, 0.5624], ["Si", 0.0002, 0.833, 0.5621], ["Si", 0.0002, 0.3331, 0.5616], ["C", 0.1667, 0.5, 0.5478], ["C", 0.3333, 0.8333, 0.5478], ["C", 0.1667, 1.0, 0.5478], ["C", 0.3333, 0.3333, 0.5478], ["C", 0.5, 0.6667, 0.5478], ["C", 0.5, 0.1667, 0.5478], ["C", 0.6667, 0.5, 0.5478], ["C", 0.8333, 0.8333, 0.5478], ["C", 0.6667, 1.0, 0.5478], ["C", 0.8333, 0.3333, 0.5478], ["C", 0.0, 0.6667, 0.5478], ["C", 0.0, 0.1667, 0.5478], ["Si", 0.1667, 0.5, 0.5051], ["Si", 0.3333, 0.8333, 0.5051], ["Si", 0.1667, 1.0, 0.5051], ["Si", 0.3333, 0.3333, 0.5051], ["Si", 0.5, 0.6667, 0.5051], ["Si", 0.5, 0.1667, 0.5051], ["Si", 0.6667, 0.5, 0.5051], ["Si", 0.8333, 0.8333, 0.5051], ["Si", 0.6667, 1.0, 0.5051], ["Si", 0.8333, 0.3333, 0.5051], ["Si", 0.0, 0.6667, 0.5051], ["Si", 0.0, 0.1667, 0.5051], ["C", 0.1667, 0.6667, 0.4908], ["C", 0.3333, 0.0, 0.4908], ["C", 0.1667, 0.1667, 0.4908], ["C", 0.3333, 0.5, 0.4908], ["C", 0.5, 0.8333, 0.4908], ["C", 0.5, 0.3333, 0.4908], ["C", 0.6667, 0.6667, 0.4908], ["C", 0.8333, 0.0, 0.4908], ["C", 0.6667, 0.1667, 0.4908], ["C", 0.8333, 0.5, 0.4908], ["C", 0.0, 0.8333, 0.4908], ["C", 0.0, 0.3333, 0.4908], ["Si", 0.1667, 0.6667, 0.4482], ["Si", 0.3333, 0.0, 0.4482], ["Si", 0.1667, 0.1667, 0.4482], ["Si", 0.3333, 0.5, 0.4482], ["Si", 0.5, 0.8333, 0.4482], ["Si", 0.5, 0.3333, 0.4482], ["Si", 0.6667, 0.6667, 0.4482], ["Si", 0.8333, 0.0, 0.4482], ["Si", 0.6667, 0.1667, 0.4482], ["Si", 0.8333, 0.5, 0.4482], ["Si", 0.0, 0.8333, 0.4482], ["Si", 0.0, 0.3333, 0.4482], ["C", 1.0, 0.5, 0.4341], ["C", 0.1667, 0.8333, 0.4341], ["C", 0.0, 0.0, 0.4341], ["C", 0.1667, 0.3333, 0.4341], ["C", 0.3333, 0.6667, 0.4341], ["C", 0.3333, 0.1667, 0.4341], ["C", 0.5, 0.5, 0.4341], ["C", 0.6667, 0.8333, 0.4341], ["C", 0.5, 1.0, 0.4341], ["C", 0.6667, 0.3333, 0.4341], ["C", 0.8333, 0.6667, 0.4341], ["C", 0.8333, 0.1667, 0.4341], ["Si", 1.0, 0.5, 0.3914], ["Si", 0.1667, 0.8333, 0.3914], ["Si", 0.0, 0.0, 0.3914], ["Si", 0.1667, 0.3333, 0.3914], ["Si", 0.3333, 0.6667, 0.3914], ["Si", 0.3333, 0.1667, 0.3914], ["Si", 0.5, 0.5, 0.3914], ["Si", 0.6667, 0.8333, 0.3914], ["Si", 0.5, 1.0, 0.3914], ["Si", 0.6667, 0.3333, 0.3914], ["Si", 0.8333, 0.6667, 0.3914], ["Si", 0.8333, 0.1667, 0.3914], ["C", 0.1667, 0.6667, 0.3771], ["C", 0.3333, 0.0, 0.3771], ["C", 0.1667, 0.1667, 0.3771], ["C", 0.3333, 0.5, 0.3771], ["C", 0.5, 0.8333, 0.3771], ["C", 0.5, 0.3333, 0.3771], ["C", 0.6667, 0.6667, 0.3771], ["C", 0.8333, 0.0, 0.3771], ["C", 0.6667, 0.1667, 0.3771], ["C", 0.8333, 0.5, 0.3771], ["C", 0.0, 0.8333, 0.3771], ["C", 0.0, 0.3333, 0.3771], ["H", 0.1667, 0.6667, 0.353], ["H", 0.3333, 0.0, 0.353], ["H", 0.1667, 0.1667, 0.353], ["H", 0.3333, 0.5, 0.353], ["H", 0.5, 0.8333, 0.353], ["H", 0.5, 0.3333, 0.353], ["H", 0.6667, 0.6667, 0.353], ["H", 0.8333, 0.0, 0.353], ["H", 0.6667, 0.1667, 0.353], ["H", 0.8333, 0.5, 0.353], ["H", 0.0, 0.8333, 0.353], ["H", 0.0, 0.3333, 0.353], ["Si", 0.0049, 0.5042, 0.9986], ["Si", 0.1702, 0.8347, 0.9999], ["Si", 0.0018, 0.0033, 0.0003], ["Si", 0.1684, 0.3383, 0.9991], ["Si", 0.3386, 0.671, 0.0004], ["Si", 0.331, 0.1723, 0.001], ["Si", 0.5052, 0.5075, 0.0006], ["Si", 0.6698, 0.8384, 0.0002], ["Si", 0.5012, 0.0001, 0.001], ["Si", 0.6633, 0.3309, 0.9987], ["Si", 0.8344, 0.6671, 0.9987], ["Si", 0.8366, 0.1713, 0.0004], ["C", 0.1702, 0.6685, 0.0141], ["C", 0.3341, 0.0043, 0.0137], ["C", 0.1666, 0.1719, 0.0144], ["C", 0.3358, 0.5031, 0.0137], ["C", 0.502, 0.8351, 0.015], ["C", 0.5014, 0.3375, 0.014], ["C", 0.6716, 0.6715, 0.0142], ["C", 0.8351, 0.0034, 0.0143], ["C", 0.6669, 0.1684, 0.014], ["C", 0.8337, 0.4989, 0.0122], ["C", 0.0016, 0.8334, 0.0131], ["C", 0.0038, 0.3386, 0.0136], ["Si", 0.1672, 0.6667, 0.0568], ["Si", 0.3332, 0.0006, 0.0568], ["Si", 0.1665, 0.1679, 0.057], ["Si", 0.3335, 0.5004, 0.0568], ["Si", 0.5002, 0.8334, 0.0573], ["Si", 0.5006, 0.3342, 0.0569], ["Si", 0.668, 0.6677, 0.0568], ["Si", 0.8334, 0.0004, 0.0568], ["Si", 0.6667, 0.1672, 0.0568], ["Si", 0.8333, 0.4995, 0.0561], ["Si", 0.9999, 0.8329, 0.0564], ["Si", 0.001, 0.3346, 0.0566], ["C", 0.1667, 0.5, 0.0709], ["C", 0.3333, 0.8333, 0.0709], ["C", 0.1667, 1.0, 0.0709], ["C", 0.3333, 0.3333, 0.0709], ["C", 0.5, 0.6667, 0.0709], ["C", 0.5, 0.1667, 0.0709], ["C", 0.6667, 0.5, 0.0709], ["C", 0.8333, 0.8333, 0.0709], ["C", 0.6667, 1.0, 0.0709], ["C", 0.8333, 0.3333, 0.0709], ["C", 0.0, 0.6667, 0.0709], ["C", 0.0, 0.1667, 0.0709], ["Si", 0.1667, 0.5, 0.1137], ["Si", 0.3333, 0.8333, 0.1137], ["Si", 0.1667, 1.0, 0.1137], ["Si", 0.3333, 0.3333, 0.1137], ["Si", 0.5, 0.6667, 0.1137], ["Si", 0.5, 0.1667, 0.1137], ["Si", 0.6667, 0.5, 0.1137], ["Si", 0.8333, 0.8333, 0.1137], ["Si", 0.6667, 1.0, 0.1137], ["Si", 0.8333, 0.3333, 0.1137], ["Si", 0.0, 0.6667, 0.1137], ["Si", 0.0, 0.1667, 0.1137], ["C", 0.1667, 0.6667, 0.1279], ["C", 0.3333, 0.0, 0.1279], ["C", 0.1667, 0.1667, 0.1279], ["C", 0.3333, 0.5, 0.1279], ["C", 0.5, 0.8333, 0.1279], ["C", 0.5, 0.3333, 0.1279], ["C", 0.6667, 0.6667, 0.1279], ["C", 0.8333, 0.0, 0.1279], ["C", 0.6667, 0.1667, 0.1279], ["C", 0.8333, 0.5, 0.1279], ["C", 0.0, 0.8333, 0.1279], ["C", 0.0, 0.3333, 0.1279], ["Si", 0.1667, 0.6667, 0.1706], ["Si", 0.3333, 0.0, 0.1706], ["Si", 0.1667, 0.1667, 0.1706], ["Si", 0.3333, 0.5, 0.1706], ["Si", 0.5, 0.8333, 0.1706], ["Si", 0.5, 0.3333, 0.1706], ["Si", 0.6667, 0.6667, 0.1706], ["Si", 0.8333, 0.0, 0.1706], ["Si", 0.6667, 0.1667, 0.1706], ["Si", 0.8333, 0.5, 0.1706], ["Si", 0.0, 0.8333, 0.1706], ["Si", 0.0, 0.3333, 0.1706], ["C", 1.0, 0.5, 0.1847], ["C", 0.1667, 0.8333, 0.1847], ["C", 0.0, 0.0, 0.1847], ["C", 0.1667, 0.3333, 0.1847], ["C", 0.3333, 0.6667, 0.1847], ["C", 0.3333, 0.1667, 0.1847], ["C", 0.5, 0.5, 0.1847], ["C", 0.6667, 0.8333, 0.1847], ["C", 0.5, 1.0, 0.1847], ["C", 0.6667, 0.3333, 0.1847], ["C", 0.8333, 0.6667, 0.1847], ["C", 0.8333, 0.1667, 0.1847], ["Si", 1.0, 0.5, 0.2274], ["Si", 0.1667, 0.8333, 0.2274], ["Si", 0.0, 0.0, 0.2274], ["Si", 0.1667, 0.3333, 0.2274], ["Si", 0.3333, 0.6667, 0.2274], ["Si", 0.3333, 0.1667, 0.2274], ["Si", 0.5, 0.5, 0.2274], ["Si", 0.6667, 0.8333, 0.2274], ["Si", 0.5, 1.0, 0.2274], ["Si", 0.6667, 0.3333, 0.2274], ["Si", 0.8333, 0.6667, 0.2274], ["Si", 0.8333, 0.1667, 0.2274], ["C", 0.1667, 0.6667, 0.2417], ["C", 0.3333, 0.0, 0.2417], ["C", 0.1667, 0.1667, 0.2417], ["C", 0.3333, 0.5, 0.2417], ["C", 0.5, 0.8333, 0.2417], ["C", 0.5, 0.3333, 0.2417], ["C", 0.6667, 0.6667, 0.2417], ["C", 0.8333, 0.0, 0.2417], ["C", 0.6667, 0.1667, 0.2417], ["C", 0.8333, 0.5, 0.2417], ["C", 0.0, 0.8333, 0.2417], ["C", 0.0, 0.3333, 0.2417], ["H", 0.1667, 0.6667, 0.2658], ["H", 0.3333, 0.0, 0.2658], ["H", 0.1667, 0.1667, 0.2658], ["H", 0.3333, 0.5, 0.2658], ["H", 0.5, 0.8333, 0.2658], ["H", 0.5, 0.3333, 0.2658], ["H", 0.6667, 0.6667, 0.2658], ["H", 0.8333, 0.0, 0.2658], ["H", 0.6667, 0.1667, 0.2658], ["H", 0.8333, 0.5, 0.2658], ["H", 0.0, 0.8333, 0.2658], ["H", 0.0, 0.3333, 0.2658], ["O", 0.8542, 0.9535, 0.9116], ["O", 0.7775, 0.6832, 0.8622], ["Al", 0.1451, 0.4922, 0.9339], ["La", 0.8609, 0.6991, 0.7635], ["Al", 0.2115, 0.7598, 0.7603], ["O", 0.0219, 0.1778, 0.7035], ["O", 0.0365, 0.6283, 0.7467], ["La", 0.1421, 0.236, 0.856], ["La", 0.3541, 0.5595, 0.6955], ["O", 0.3943, 0.3921, 0.8593], ["O", 0.8454, 0.6649, 0.6561], ["O", 0.3285, 0.1878, 0.9636], ["Al", 0.446, 0.5241, 0.8878], ["Al", 0.855, 0.4087, 0.8905], ["O", 0.5543, 0.2234, 0.7334], ["La", 0.5202, 0.5647, 0.8174], ["O", 0.912, 0.4984, 0.8555], ["Al", 0.6488, 0.1576, 0.8456], ["O", 0.3822, 0.3719, 0.7195], ["Al", 0.8278, 0.8517, 0.8784], ["O", 0.5173, 0.5287, 0.9633], ["O", 0.1626, 0.4271, 0.8302], ["O", 0.4957, 0.826, 0.9141], ["O", 0.832, 0.1684, 0.6565], ["O", 0.7095, 0.9054, 0.8605], ["Al", 0.6992, 0.1879, 0.7315], ["O", 0.3233, 0.674, 0.6562], ["O", 0.4151, 0.2514, 0.7801], ["O", 0.2965, 0.4683, 0.9135], ["O", 0.1076, 0.471, 0.7115], ["O", 0.4787, 0.3446, 0.9203], ["Al", 0.3427, 0.845, 0.9391], ["O", 0.6271, 0.8102, 0.8011], ["O", 0.0244, 0.5204, 0.9611], ["O", 0.5854, 0.7099, 0.7178], ["O", 0.0106, 0.0135, 0.9645], ["Al", 0.4693, 0.1913, 0.9404], ["O", 0.2084, 0.9185, 0.7692], ["O", 0.3311, 0.8111, 0.7286], ["Al", 0.2533, 0.0841, 0.7842], ["O", 0.6441, 0.2515, 0.8116], ["O", 0.2496, 0.6682, 0.7885], ["O", 0.2067, 0.0674, 0.8229], ["O", 0.6299, 0.0287, 0.708], ["O", 0.8515, 0.3188, 0.7117], ["O", 0.7901, 0.1429, 0.8257], ["Al", 0.1404, 0.1472, 0.6755], ["O", 0.1493, 0.3165, 0.6576], ["La", 0.8089, 0.8215, 0.69], ["La", 0.72, 0.0648, 0.9251], ["O", 0.6421, 0.5093, 0.7823], ["O", 0.1492, 0.0321, 0.7061], ["La", 0.5676, 0.8542, 0.7516], ["O", 0.3544, 0.6797, 0.962], ["O", 0.5982, 0.6274, 0.9126], ["O", 0.6641, 0.8694, 0.6554], ["O", 0.0142, 0.4023, 0.9028], ["O", 0.4986, 0.9814, 0.8573], ["O", 0.5028, 0.5119, 0.6582], ["O", 0.4946, 0.9905, 0.9641], ["Al", 0.9874, 0.3157, 0.6843], ["O", 0.8391, 0.181, 0.9642], ["O", 0.0069, 0.3629, 0.7767], ["Al", 0.0204, 0.9315, 0.824], ["O", 0.6553, 0.3216, 0.6565], ["O", 0.659, 0.8366, 0.9633], ["Al", 0.5291, 0.8453, 0.8728], ["Al", 0.3319, 0.3296, 0.7566], ["La", 0.6087, 0.4254, 0.6954], ["Al", 0.6077, 0.3268, 0.7771], ["Al", 0.7595, 0.9633, 0.8207], ["O", 0.636, 0.3175, 0.961], ["O", 0.1715, 0.1565, 0.9106], ["Al", 0.0055, 0.6809, 0.9365], ["O", 0.0055, 0.9654, 0.8628], ["O", 0.9289, 0.0075, 0.8082], ["Al", 0.9697, 0.4355, 0.7426], ["O", 0.5027, 0.009, 0.6547], ["O", 0.8212, 0.6249, 0.7135], ["La", 0.2488, 0.9873, 0.8779], ["O", 0.9489, 0.7506, 0.8131], ["O", 0.1118, 0.7714, 0.8583], ["O", 0.4357, 0.66, 0.8637], ["O", 0.9913, 0.4623, 0.6563], ["Al", 0.0456, 0.0733, 0.7322], ["O", 0.1644, 0.1624, 0.7623], ["O", 0.8321, 0.6531, 0.9611], ["Al", 0.5216, 0.6941, 0.9416], ["Al", 0.9212, 0.6638, 0.8485], ["La", 0.1731, 0.5996, 0.8643], ["Al", 0.809, 0.2492, 0.7912], ["Al", 0.0222, 0.9903, 0.9269], ["O", 0.9967, 0.0047, 0.6544], ["Al", 0.1819, 0.4809, 0.7919], ["O", 0.0419, 0.8427, 0.9157], ["O", 0.7228, 0.1052, 0.7644], ["O", 0.7909, 0.3757, 0.7645], ["La", 0.3603, 0.0165, 0.6981], ["O", 0.3926, 0.026, 0.9194], ["O", 0.7129, 0.233, 0.8824], ["Al", 0.6621, 0.5121, 0.9346], ["O", 0.8849, 0.9127, 0.7399], ["O", 0.1789, 0.3544, 0.9611], ["O", 0.3093, 0.1697, 0.6576], ["O", 0.1873, 0.6816, 0.9182], ["Al", 0.2915, 0.3084, 0.9347], ["O", 0.3312, 0.4664, 0.7784], ["O", 0.1774, 0.846, 0.6575], ["Al", 0.6615, 0.0247, 0.6699], ["O", 0.8276, 0.5233, 0.9158], ["O", 0.1786, 0.8213, 0.9629], ["La", 0.0357, 0.6492, 0.6888]]}, "structure_after_r2scan": {"lattice_angstrom": [[9.228, 5.328, 0.0], [-9.228, 5.328, 0.0], [0.0, 0.0, 44.287]], "sites_fractional": [["Si", 0.9959, 0.4894, 0.6188], ["Si", 0.1648, 0.8307, 0.6198], ["Si", 0.9963, 0.9959, 0.6174], ["Si", 0.1634, 0.3287, 0.6195], ["Si", 0.3288, 0.6653, 0.6198], ["Si", 0.3292, 0.1656, 0.6202], ["Si", 0.4988, 0.4995, 0.621], ["Si", 0.6633, 0.8332, 0.6173], ["Si", 0.4973, 0.9989, 0.6174], ["Si", 0.6642, 0.33, 0.6193], ["Si", 0.8345, 0.663, 0.619], ["Si", 0.834, 0.1658, 0.6177], ["C", 0.1614, 0.6622, 0.6053], ["C", 0.3308, 0.9994, 0.6055], ["C", 0.1645, 0.1646, 0.6046], ["C", 0.3308, 0.4976, 0.6062], ["C", 0.4957, 0.8308, 0.6042], ["C", 0.4971, 0.3318, 0.6058], ["C", 0.6662, 0.6657, 0.6058], ["C", 0.8311, 0.9984, 0.6037], ["C", 0.6663, 0.1647, 0.6043], ["C", 0.8322, 0.4958, 0.6048], ["C", 0.9991, 0.8308, 0.6046], ["C", 0.9997, 0.3287, 0.604], ["Si", 0.1653, 0.6657, 0.5625], ["Si", 0.3327, 0.0, 0.5623], ["Si", 0.1668, 0.1668, 0.562], ["Si", 0.3327, 0.4992, 0.5628], ["Si", 0.4989, 0.8325, 0.5618], ["Si", 0.4991, 0.333, 0.5627], ["Si", 0.6665, 0.6662, 0.5625], ["Si", 0.8329, 0.9999, 0.5615], ["Si", 0.6668, 0.1665, 0.5618], ["Si", 0.8333, 0.4994, 0.5622], ["Si", 0.0, 0.8326, 0.5621], ["Si", 0.0001, 0.3325, 0.5616], ["C", 0.1667, 0.5, 0.5478], ["C", 0.3333, 0.8333, 0.5478], ["C", 0.1667, 1.0, 0.5478], ["C", 0.3333, 0.3333, 0.5478], ["C", 0.5, 0.6667, 0.5478], ["C", 0.5, 0.1667, 0.5478], ["C", 0.6667, 0.5, 0.5478], ["C", 0.8333, 0.8333, 0.5478], ["C", 0.6667, 1.0, 0.5478], ["C", 0.8333, 0.3333, 0.5478], ["C", 0.0, 0.6667, 0.5478], ["C", 0.0, 0.1667, 0.5478], ["Si", 0.1667, 0.5, 0.5051], ["Si", 0.3333, 0.8333, 0.5051], ["Si", 0.1667, 1.0, 0.5051], ["Si", 0.3333, 0.3333, 0.5051], ["Si", 0.5, 0.6667, 0.5051], ["Si", 0.5, 0.1667, 0.5051], ["Si", 0.6667, 0.5, 0.5051], ["Si", 0.8333, 0.8333, 0.5051], ["Si", 0.6667, 1.0, 0.5051], ["Si", 0.8333, 0.3333, 0.5051], ["Si", 0.0, 0.6667, 0.5051], ["Si", 0.0, 0.1667, 0.5051], ["C", 0.1667, 0.6667, 0.4908], ["C", 0.3333, 0.0, 0.4908], ["C", 0.1667, 0.1667, 0.4908], ["C", 0.3333, 0.5, 0.4908], ["C", 0.5, 0.8333, 0.4908], ["C", 0.5, 0.3333, 0.4908], ["C", 0.6667, 0.6667, 0.4908], ["C", 0.8333, 0.0, 0.4908], ["C", 0.6667, 0.1667, 0.4908], ["C", 0.8333, 0.5, 0.4908], ["C", 0.0, 0.8333, 0.4908], ["C", 0.0, 0.3333, 0.4908], ["Si", 0.1667, 0.6667, 0.4482], ["Si", 0.3333, 0.0, 0.4482], ["Si", 0.1667, 0.1667, 0.4482], ["Si", 0.3333, 0.5, 0.4482], ["Si", 0.5, 0.8333, 0.4482], ["Si", 0.5, 0.3333, 0.4482], ["Si", 0.6667, 0.6667, 0.4482], ["Si", 0.8333, 0.0, 0.4482], ["Si", 0.6667, 0.1667, 0.4482], ["Si", 0.8333, 0.5, 0.4482], ["Si", 0.0, 0.8333, 0.4482], ["Si", 0.0, 0.3333, 0.4482], ["C", 1.0, 0.5, 0.4341], ["C", 0.1667, 0.8333, 0.4341], ["C", 0.0, 0.0, 0.4341], ["C", 0.1667, 0.3333, 0.4341], ["C", 0.3333, 0.6667, 0.4341], ["C", 0.3333, 0.1667, 0.4341], ["C", 0.5, 0.5, 0.4341], ["C", 0.6667, 0.8333, 0.4341], ["C", 0.5, 1.0, 0.4341], ["C", 0.6667, 0.3333, 0.4341], ["C", 0.8333, 0.6667, 0.4341], ["C", 0.8333, 0.1667, 0.4341], ["Si", 1.0, 0.5, 0.3914], ["Si", 0.1667, 0.8333, 0.3914], ["Si", 0.0, 0.0, 0.3914], ["Si", 0.1667, 0.3333, 0.3914], ["Si", 0.3333, 0.6667, 0.3914], ["Si", 0.3333, 0.1667, 0.3914], ["Si", 0.5, 0.5, 0.3914], ["Si", 0.6667, 0.8333, 0.3914], ["Si", 0.5, 1.0, 0.3914], ["Si", 0.6667, 0.3333, 0.3914], ["Si", 0.8333, 0.6667, 0.3914], ["Si", 0.8333, 0.1667, 0.3914], ["C", 0.1667, 0.6667, 0.3771], ["C", 0.3333, 0.0, 0.3771], ["C", 0.1667, 0.1667, 0.3771], ["C", 0.3333, 0.5, 0.3771], ["C", 0.5, 0.8333, 0.3771], ["C", 0.5, 0.3333, 0.3771], ["C", 0.6667, 0.6667, 0.3771], ["C", 0.8333, 0.0, 0.3771], ["C", 0.6667, 0.1667, 0.3771], ["C", 0.8333, 0.5, 0.3771], ["C", 0.0, 0.8333, 0.3771], ["C", 0.0, 0.3333, 0.3771], ["H", 0.1667, 0.6667, 0.353], ["H", 0.3333, 0.0, 0.353], ["H", 0.1667, 0.1667, 0.353], ["H", 0.3333, 0.5, 0.353], ["H", 0.5, 0.8333, 0.353], ["H", 0.5, 0.3333, 0.353], ["H", 0.6667, 0.6667, 0.353], ["H", 0.8333, 0.0, 0.353], ["H", 0.6667, 0.1667, 0.353], ["H", 0.8333, 0.5, 0.353], ["H", 0.0, 0.8333, 0.353], ["H", 0.0, 0.3333, 0.353], ["Si", 0.0053, 0.5028, 0.9987], ["Si", 0.1682, 0.8341, 0.9995], ["Si", 0.0008, 0.002, 0.0005], ["Si", 0.1682, 0.3374, 0.9997], ["Si", 0.3364, 0.6692, 0.0004], ["Si", 0.3333, 0.1706, 0.0018], ["Si", 0.5, 0.502, 0.0012], ["Si", 0.6674, 0.8336, 0.9994], ["Si", 0.5006, 0.0006, 0.0007], ["Si", 0.6654, 0.3318, 0.9993], ["Si", 0.8339, 0.6644, 0.9984], ["Si", 0.8354, 0.17, 0.0004], ["C", 0.1695, 0.6689, 0.014], ["C", 0.3333, 0.0019, 0.0139], ["C", 0.1672, 0.1703, 0.0144], ["C", 0.3341, 0.5024, 0.0146], ["C", 0.5015, 0.8347, 0.0142], ["C", 0.5019, 0.336, 0.0147], ["C", 0.6693, 0.6676, 0.0135], ["C", 0.833, 0.0006, 0.0139], ["C", 0.6664, 0.1674, 0.0141], ["C", 0.8348, 0.4986, 0.0126], ["C", 0.0001, 0.8322, 0.013], ["C", 0.0027, 0.3365, 0.0138], ["Si", 0.1671, 0.6668, 0.0567], ["Si", 0.333, 1.0, 0.0568], ["Si", 0.1666, 0.1677, 0.057], ["Si", 0.3331, 0.5004, 0.0571], ["Si", 0.5002, 0.8335, 0.0569], ["Si", 0.5007, 0.334, 0.0571], ["Si", 0.6676, 0.667, 0.0566], ["Si", 0.8327, 0.9997, 0.0566], ["Si", 0.6664, 0.1669, 0.0568], ["Si", 0.8336, 0.4993, 0.0561], ["Si", 0.9997, 0.8324, 0.0563], ["Si", 0.0008, 0.3342, 0.0566], ["C", 0.1667, 0.5, 0.0709], ["C", 0.3333, 0.8333, 0.0709], ["C", 0.1667, 1.0, 0.0709], ["C", 0.3333, 0.3333, 0.0709], ["C", 0.5, 0.6667, 0.0709], ["C", 0.5, 0.1667, 0.0709], ["C", 0.6667, 0.5, 0.0709], ["C", 0.8333, 0.8333, 0.0709], ["C", 0.6667, 1.0, 0.0709], ["C", 0.8333, 0.3333, 0.0709], ["C", 0.0, 0.6667, 0.0709], ["C", 0.0, 0.1667, 0.0709], ["Si", 0.1667, 0.5, 0.1137], ["Si", 0.3333, 0.8333, 0.1137], ["Si", 0.1667, 1.0, 0.1137], ["Si", 0.3333, 0.3333, 0.1137], ["Si", 0.5, 0.6667, 0.1137], ["Si", 0.5, 0.1667, 0.1137], ["Si", 0.6667, 0.5, 0.1137], ["Si", 0.8333, 0.8333, 0.1137], ["Si", 0.6667, 1.0, 0.1137], ["Si", 0.8333, 0.3333, 0.1137], ["Si", 0.0, 0.6667, 0.1137], ["Si", 0.0, 0.1667, 0.1137], ["C", 0.1667, 0.6667, 0.1279], ["C", 0.3333, 0.0, 0.1279], ["C", 0.1667, 0.1667, 0.1279], ["C", 0.3333, 0.5, 0.1279], ["C", 0.5, 0.8333, 0.1279], ["C", 0.5, 0.3333, 0.1279], ["C", 0.6667, 0.6667, 0.1279], ["C", 0.8333, 0.0, 0.1279], ["C", 0.6667, 0.1667, 0.1279], ["C", 0.8333, 0.5, 0.1279], ["C", 0.0, 0.8333, 0.1279], ["C", 0.0, 0.3333, 0.1279], ["Si", 0.1667, 0.6667, 0.1706], ["Si", 0.3333, 0.0, 0.1706], ["Si", 0.1667, 0.1667, 0.1706], ["Si", 0.3333, 0.5, 0.1706], ["Si", 0.5, 0.8333, 0.1706], ["Si", 0.5, 0.3333, 0.1706], ["Si", 0.6667, 0.6667, 0.1706], ["Si", 0.8333, 0.0, 0.1706], ["Si", 0.6667, 0.1667, 0.1706], ["Si", 0.8333, 0.5, 0.1706], ["Si", 0.0, 0.8333, 0.1706], ["Si", 0.0, 0.3333, 0.1706], ["C", 1.0, 0.5, 0.1847], ["C", 0.1667, 0.8333, 0.1847], ["C", 0.0, 0.0, 0.1847], ["C", 0.1667, 0.3333, 0.1847], ["C", 0.3333, 0.6667, 0.1847], ["C", 0.3333, 0.1667, 0.1847], ["C", 0.5, 0.5, 0.1847], ["C", 0.6667, 0.8333, 0.1847], ["C", 0.5, 1.0, 0.1847], ["C", 0.6667, 0.3333, 0.1847], ["C", 0.8333, 0.6667, 0.1847], ["C", 0.8333, 0.1667, 0.1847], ["Si", 1.0, 0.5, 0.2274], ["Si", 0.1667, 0.8333, 0.2274], ["Si", 0.0, 0.0, 0.2274], ["Si", 0.1667, 0.3333, 0.2274], ["Si", 0.3333, 0.6667, 0.2274], ["Si", 0.3333, 0.1667, 0.2274], ["Si", 0.5, 0.5, 0.2274], ["Si", 0.6667, 0.8333, 0.2274], ["Si", 0.5, 1.0, 0.2274], ["Si", 0.6667, 0.3333, 0.2274], ["Si", 0.8333, 0.6667, 0.2274], ["Si", 0.8333, 0.1667, 0.2274], ["C", 0.1667, 0.6667, 0.2417], ["C", 0.3333, 0.0, 0.2417], ["C", 0.1667, 0.1667, 0.2417], ["C", 0.3333, 0.5, 0.2417], ["C", 0.5, 0.8333, 0.2417], ["C", 0.5, 0.3333, 0.2417], ["C", 0.6667, 0.6667, 0.2417], ["C", 0.8333, 0.0, 0.2417], ["C", 0.6667, 0.1667, 0.2417], ["C", 0.8333, 0.5, 0.2417], ["C", 0.0, 0.8333, 0.2417], ["C", 0.0, 0.3333, 0.2417], ["H", 0.1667, 0.6667, 0.2658], ["H", 0.3333, 0.0, 0.2658], ["H", 0.1667, 0.1667, 0.2658], ["H", 0.3333, 0.5, 0.2658], ["H", 0.5, 0.8333, 0.2658], ["H", 0.5, 0.3333, 0.2658], ["H", 0.6667, 0.6667, 0.2658], ["H", 0.8333, 0.0, 0.2658], ["H", 0.6667, 0.1667, 0.2658], ["H", 0.8333, 0.5, 0.2658], ["H", 0.0, 0.8333, 0.2658], ["H", 0.0, 0.3333, 0.2658], ["O", 0.9163, 0.0157, 0.9067], ["O", 0.837, 0.7041, 0.8635], ["Al", 0.1674, 0.5086, 0.9373], ["La", 0.8633, 0.6922, 0.7659], ["Al", 0.2213, 0.7335, 0.759], ["O", 0.026, 0.1681, 0.7042], ["O", 0.0377, 0.6155, 0.7477], ["La", 0.1186, 0.2457, 0.8705], ["La", 0.3508, 0.5541, 0.6958], ["O", 0.3868, 0.3703, 0.8629], ["O", 0.8444, 0.6601, 0.6559], ["O", 0.3408, 0.1889, 0.9644], ["Al", 0.4707, 0.5094, 0.8898], ["Al", 0.8918, 0.4128, 0.891], ["O", 0.5371, 0.1772, 0.7188], ["La", 0.4838, 0.5425, 0.8179], ["O", 0.9579, 0.5117, 0.8573], ["Al", 0.6833, 0.1445, 0.8474], ["O", 0.374, 0.3564, 0.7179], ["Al", 0.8936, 0.8676, 0.8815], ["O", 0.4912, 0.5041, 0.9637], ["O", 0.1778, 0.4243, 0.8326], ["O", 0.5051, 0.8166, 0.9135], ["O", 0.8327, 0.1622, 0.6563], ["O", 0.7431, 0.8966, 0.8627], ["Al", 0.6865, 0.1593, 0.7279], ["O", 0.324, 0.6701, 0.6562], ["O", 0.4446, 0.2485, 0.7755], ["O", 0.3387, 0.4971, 0.9179], ["O", 0.1, 0.4573, 0.7112], ["O", 0.5016, 0.345, 0.92], ["Al", 0.3397, 0.8506, 0.9382], ["O", 0.6135, 0.7917, 0.8045], ["O", 0.0305, 0.5203, 0.9616], ["O", 0.5861, 0.6837, 0.7198], ["O", 0.0058, 0.0102, 0.9647], ["Al", 0.4771, 0.1831, 0.9411], ["O", 0.2566, 0.9137, 0.7605], ["O", 0.3402, 0.7601, 0.728], ["Al", 0.2874, 0.0688, 0.7784], ["O", 0.661, 0.2437, 0.8174], ["O", 0.2486, 0.6447, 0.7897], ["O", 0.2401, 0.0449, 0.8163], ["O", 0.6534, 0.9998, 0.7077], ["O", 0.8463, 0.3018, 0.7126], ["O", 0.8038, 0.1185, 0.8233], ["Al", 0.1402, 0.1366, 0.6753], ["O", 0.1451, 0.3076, 0.6576], ["La", 0.8044, 0.8079, 0.6906], ["La", 0.7325, 0.0486, 0.926], ["O", 0.6577, 0.5141, 0.7944], ["O", 0.1398, 0.0096, 0.7044], ["La", 0.5747, 0.8359, 0.7521], ["O", 0.3452, 0.6733, 0.9618], ["O", 0.6219, 0.6213, 0.9145], ["O", 0.6655, 0.8574, 0.6545], ["O", 0.0535, 0.408, 0.9035], ["O", 0.531, 0.9742, 0.8592], ["O", 0.5018, 0.5061, 0.6579], ["O", 0.4914, 0.9991, 0.9632], ["Al", 0.9867, 0.3031, 0.6844], ["O", 0.8365, 0.18, 0.9642], ["O", 0.9973, 0.3443, 0.777], ["Al", 0.0515, 0.9333, 0.8209], ["O", 0.6632, 0.3248, 0.6555], ["O", 0.6514, 0.8217, 0.9624], ["Al", 0.5624, 0.8354, 0.8737], ["Al", 0.3343, 0.312, 0.7549], ["La", 0.5992, 0.4079, 0.6946], ["Al", 0.6287, 0.3403, 0.7881], ["Al", 0.7687, 0.9331, 0.8218], ["O", 0.6444, 0.3227, 0.9615], ["O", 0.2057, 0.1819, 0.9149], ["Al", 0.0101, 0.6871, 0.9352], ["O", 0.054, 0.9962, 0.8591], ["O", 0.9167, 0.9471, 0.8035], ["Al", 0.9635, 0.4218, 0.7425], ["O", 0.5088, 0.0045, 0.6549], ["O", 0.8192, 0.6118, 0.7155], ["La", 0.3043, 0.0302, 0.8695], ["O", 0.0012, 0.751, 0.8117], ["O", 0.1592, 0.7956, 0.86], ["O", 0.4646, 0.6498, 0.8652], ["O", 0.9906, 0.4561, 0.6558], ["Al", 0.0481, 0.0575, 0.7316], ["O", 0.1801, 0.1366, 0.7604], ["O", 0.8339, 0.6467, 0.9608], ["Al", 0.5119, 0.6735, 0.9399], ["Al", 0.9685, 0.6764, 0.8481], ["La", 0.2156, 0.6207, 0.8654], ["Al", 0.8052, 0.2285, 0.7901], ["Al", 0.0569, 0.0152, 0.9285], ["O", 0.9934, 0.9985, 0.6542], ["Al", 0.1711, 0.4561, 0.7934], ["O", 0.0189, 0.8438, 0.9139], ["O", 0.703, 0.0921, 0.7636], ["O", 0.7783, 0.3638, 0.7662], ["La", 0.3448, 0.9812, 0.6972], ["O", 0.3912, 0.0238, 0.9173], ["O", 0.7605, 0.2309, 0.8826], ["Al", 0.6853, 0.5038, 0.934], ["O", 0.8857, 0.8998, 0.7401], ["O", 0.1857, 0.3584, 0.962], ["O", 0.3083, 0.1612, 0.6576], ["O", 0.1899, 0.687, 0.9187], ["Al", 0.3285, 0.3345, 0.9402], ["O", 0.3132, 0.4331, 0.7779], ["O", 0.1688, 0.8301, 0.6569], ["Al", 0.6654, 0.012, 0.6692], ["O", 0.8499, 0.5192, 0.9157], ["O", 0.1741, 0.8269, 0.962], ["La", 0.023, 0.6331, 0.6884]]}, "definitions": "The barrier for holes is the channel's valence edge less the insulator's, and that for electrons is the insulator's conduction edge less the channel's. By our own rule, the glass's valence edge passes over one filled level for every 20 anions, which in oxides usually puts it 0.2 to 0.7 eV under the highest, and with nitrogen can put it further. Its conduction edge passes over up to as many empty levels that are spread over fewer than ten atoms.", "run_times": ["r²SCAN and HSE06 on the channel's crystal (8 atoms): 8 s on 16 vCPUs (Intel Xeon).", "melt, quench and vibrations of the glass with PET-MAD, 6 runs (110 atoms): 1,191 to 2,491 s each on 4 vCPUs (AMD EPYC, Intel Xeon).", "r²SCAN relaxation of the glass in the DFT code, 6 runs (110 atoms): 117 to 290 s each on 16 vCPUs (AMD EPYC).", "levels of the glass in the DFT code, once with HSE06 and twice with dielectric-dependent PBE0, 6 runs (110 atoms): 220 to 383 s each on 16 vCPUs (AMD EPYC, Intel Xeon).", "melt and quench of the insulator on the channel with PET-MAD, 10 runs (280 atoms): 1,206 to 1,524 s each on 16 vCPUs (AMD EPYC, Intel Xeon).", "r²SCAN relaxation of the stack in the DFT code, 10 runs (376 atoms): 154 to 512 s each on 16 vCPUs (AMD EPYC, Intel Xeon)."]}